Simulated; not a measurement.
{"formula": "La6Si2SbTe3", "space_group": "C2/m", "property": "Bader charges", "method": {"name": "r²SCAN+rVV10, with Bader's analysis of the density", "program": "our DFT code", "known_error": "In our tests on over 100 crystals, our DFT code's and VASP's mean charges of an element differed by 0.01 e in the median, and by about 0.3 e at most, in perchlorates, where our DFT code's match a calculation with all the electrons."}, "notes": ["A Bader charge is not an oxidation state: in a salt it's usually smaller, and in an alloy it also counts how the atoms share the space.", "Our own script averages the atoms' charges, and gives any maximum of the density on a bond between two like atoms of a non-metal or metalloid to those atoms.", "Electrons between the atoms, as in an electride, count as an atom's unless the density has a maximum there.", "The values leave out spin–orbit coupling."], "values": {"mean_charges_e": {"La": 1.57, "Si": -1.91, "Sb": -1.63, "Te": -1.32}, "mean_basin_volumes_Å3": {"La": 24.4, "Si": 38.2, "Sb": 42.9, "Te": 43.7}}, "structure": {"cell": {"a": 19.836, "b": 4.507, "c": 9.149, "beta": 103.95}, "sites": [["La", "4i", 0.1671, 0, 0.1047], ["La", "4i", 0.1729, 0, 0.5692], ["La", "4i", 0.4909, 0, 0.7496], ["Si", "4i", 0.3329, 0, 0.6661], ["Sb", "2a", 0, 0, 0], ["Te", "2c", 0, 0, 0.5], ["Te", "4i", 0.3364, 0, 0.1665]], "relaxed_in": "r²SCAN+rVV10", "starting_structure": "a calculated one from the Alexandria database"}, "ground_state": {"method": "r²SCAN+rVV10", "program": "our DFT code", "energy_above_hull_meV_per_atom": 9, "magnetic_order": "none"}, "run_times": {"this_property": ["Our DFT code, r²SCAN+rVV10 single point with Bader charges (12 atoms, 240 k-points): 21 s on 16 vCPUs (AMD EPYC)."]}}